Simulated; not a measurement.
{"step": "SiBrCl3* → SiBrCl2* + Cl*", "face": "NbSi₂(10-12)", "about": "Part of a network of reactions for the thermal atomic layer deposition of NbSi2 on itself. The slab was cut from the crystal at rev-vdW-DF2's lattice (a = 4.810, c = 6.607 Å), and is 7.6 Å thick, with its lowest 52% of atoms held and Si outermost. In rev-vdW-DF2 it had the lowest surface energy, by only 1 to 3%, of 24 endings of 6 low-index faces that aren't polar, each in its smallest cell, at chemical potentials midway between those of the film's equilibria with its two neighbouring solids. In rev-vdW-DF2's tests of this slab with Cl, CO and an adatom, a finer k-mesh than the energies' moved an energy of adsorption by up to 0.006 eV (0.5%), a wider cell (where the site was the same) by 0.01 eV (1.0%), and more held layers by 0.03 eV (2.5%), where the percentages are of those energies' mean size.", "method": "Plane-wave PAW DFT in our DFT code. rev-vdW-DF2 made the structures and vibrations, from starts that learned potentials proposed, and r²SCAN+rVV10, optB88-vdW and RPBE are single points on those structures. optB88-vdW is close kin to rev-vdW-DF2, so their agreement shows little, and RPBE has no dispersion, so it binds large fragments too weakly. A star marks what is adsorbed. Each fragment is alone in its cell on a clean face, where a film that grows is crowded and rough. Energies are electronic, with no zero-point energy unless they say so. The slab is Nb27Si60, with its lowest 45 atoms held, in a cell of 1.53 nm² by 27.5 Å, with a dipole correction. Its k-mesh is 2×2 shifted for structures and 3×3 shifted for energies, which are extrapolated from a Gaussian smearing of 0.2 eV. Each energy had a search for lower electronic states. rev-vdW-DF2's also tested for a magnet, and the other methods have spin only where it found one. Wavenumbers are with the slab held still, so by the reduced mass the stretch of a bond to one of its atoms is too low, by up to about half where that atom is much the lighter. Reactants and products are each at their lowest found, and apart, from runs that aren't among those timed here. For a metal complex that any cycle doses, a whole silane, H2, O2, O3 and N2O, that is only among the forms in which it lands from the gas. Free molecules and solids were relaxed in rev-vdW-DF2 too, in cells and meshes of their own, and each method has one cutoff for them and the slab. Atoms count as bonded within 1.22 times the sum of their covalent radii plus 0.1 Å, and hollows of different stacking aren't told apart.", "search": "The learned potential PET-MAD began 18 scans and 40 guesses with the bonds half made, and refined the lowest, which it also tried at 24 other places. Another learned potential climbed from 32 copies of the lowest tops. DFT tried 4 of the lowest paths, and a lower one may exist. Moves between sites and conformers are taken to be faster than the step. One calculator jumped between all these structures, which is the likely cause of any warning on its trajectory's energy.", "known_errors": ["Against 15 barriers of small molecules on Ru, Rh, Ir and NiAl, derived from measurements (three are those of functionals that match molecular beams, one of them RPBE), the mean absolute error was 0.41 eV (46% of the mean size) in rev-vdW-DF2, 0.50 (55%) in r²SCAN+rVV10, 0.35 (39%) in optB88-vdW and 0.16 (18%) in RPBE. On average rev-vdW-DF2 put the 7 from the gas 0.56 eV (77%) too low, the 5 splittings on the surface 0.29 eV (31%) too low and the 3 recombinations 0.28 eV (22%) too high. In rev-vdW-DF2, 29 differences between them of over 0.2 eV (0.87 on average) were 58% off, and 86% had the right sign. So rev-vdW-DF2 missed our pass mark (0.2 eV and 25%, with differences under 50% off and 85% right in sign). RPBE met it. Trends between faces are barely tested. No measured case had a halogen, a precursor or a large ligand, or was on Mo or a silicide.", "A random 162 steps were searched again on PET-MAD alone, about three times as hard and from another seed. In rev-vdW-DF2 its top was over 0.1 eV lower (about 14% of a typical barrier) in 24, and that much higher in 11. Only 10 of the lower ones were converged saddles that lead to the products, and those were at most 0.5 eV lower.", "As a test of the program alone, VASP made r²SCAN+rVV10 single points on the same structures for 1099 steps of smaller fragments without spin. Its barriers differed from our DFT code's by a mean 0.004 eV (0.6% of their mean size), and by at most 0.03."], "outcome": "The top is a saddle that was converged on DFT's forces, with a negative curvature along its mode. DFT relaxations from its two sides gave the structures before and after it. Those could stop at 0.05 eV/Å, so either may be a shelf and no true minimum.", "top_above_the_reactants_eV": {"rev-vdW-DF2": 0.41, "r²SCAN+rVV10": 0.5, "optB88-vdW": 0.46, "RPBE": 0.73, "range": "0.32 eV, 61% of their mean size (0.09 eV without RPBE)"}, "top_above_the_free_molecule_eV": {"rev-vdW-DF2": -0.03, "r²SCAN+rVV10": 0.05, "optB88-vdW": -0.09, "RPBE": 0.96, "range": "1.05 eV, 372% of their mean size (0.14 eV without RPBE)", "signs": "differ"}, "reaction_energy_eV": {"rev-vdW-DF2": -1.32, "r²SCAN+rVV10": -1.24, "optB88-vdW": -1.18, "RPBE": -0.72, "range": "0.60 eV, 54% of their mean size (0.14 eV without RPBE)", "signs": "agree"}, "rates": {"about": "By transition-state theory, at kT/h over the highest in free energy of the top and the two sides, with no tunnelling, diffusion or count of equivalent paths. Where two fragments meet, a constant is per site, and is to be multiplied by both coverages. The adsorbate's atoms vibrate harmonically on a rigid slab, with imaginary modes and those under 50 cm⁻¹ raised to that, which understates the entropy of what is loosely bound.", "°C": [200, 300, 400], "forward": {"rev-vdW-DF2_zero_point_change_to_the_top_eV": -0.02, "rev-vdW-DF2_prefactor_over_the_top_at_300_°C_per_s": "1.8e+12", "log10_rate_constant_per_s": {"rev-vdW-DF2": [8.1, 8.9, 9.4], "r²SCAN+rVV10": [7.2, 8.1, 8.7], "optB88-vdW": [7.6, 8.4, 9.0], "RPBE": [4.7, 6.1, 7.0], "range": [3.4, 2.8, 2.4], "range_without_RPBE": [0.9, 0.8, 0.7]}}, "backward": {"rev-vdW-DF2_zero_point_change_to_the_top_eV": 0.01, "rev-vdW-DF2_prefactor_over_the_top_at_300_°C_per_s": "3.3e+12", "log10_rate_constant_per_s": {"rev-vdW-DF2": [-6.0, -2.8, -0.5], "r²SCAN+rVV10": [-6.1, -2.8, -0.5], "optB88-vdW": [-5.1, -2.0, 0.2], "RPBE": [-2.9, -0.2, 1.7], "range": [3.2, 2.6, 2.2], "range_without_RPBE": [1.0, 0.8, 0.7]}}, "from_the_gas": {"about": "Of an ideal gas that is trapped at every collision, and then either leaves or takes this step, on 15 sites a nm².", "collisions_per_site_and_s_at_10_Pa": [5500.0, 5000.0, 4600.0], "log10_chance_per_collision": {"rev-vdW-DF2": [-4.4, -4.3, -4.1], "r²SCAN+rVV10": [-5.3, -5.0, -4.7], "optB88-vdW": [-3.7, -3.7, -3.7], "RPBE": [-14.9, -12.9, -11.5], "range": [11.2, 9.2, 7.8], "range_without_RPBE": [1.6, 1.3, 1.0]}}}, "in_rev-vdW-DF2": {"apart": {"SiBrCl3*": "no bond to the slab", "Cl*": "Cl to 1 Nb and 1 Si", "SiBrCl2*": "Si to 1 Nb; Br to 1 Nb"}, "along_the_path": {"before": {"eV_against_the_top_on_the_structures_mesh": -0.36, "parting_Si2–Cl4_Å": 2.04, "bonded": "no bond to the slab"}, "top": {"eV_against_the_top_on_the_structures_mesh": 0.0, "parting_Si2–Cl4_Å": 2.17, "bonded": "Si to 1 Si; Cl to 1 Nb"}, "after": {"eV_against_the_top_on_the_structures_mesh": -1.02, "parting_Si2–Cl4_Å": 3.59, "bonded": "Si to 1 Si; Cl to 1 Nb and 1 Si"}}, "at_the_top": {"bonds_to_the_slab_Å": {"Si2–Si(s)": [2.89], "Cl4–Nb(s)": [2.75]}, "own_bonds_Å": {"Cl1–Si2": 2.08, "Si2–Cl3": 2.07, "Si2–Cl4": 2.17, "Si2–Br5": 2.25}, "bader_charge_e": -0.27, "bader_charges_e": {"Cl1": -0.71, "Si2": 2.48, "Cl3": -0.71, "Cl4": -0.71, "Br5": -0.61}, "work_function_eV": {"clean": 4.98, "with_it": 5.22}, "d_band_centre_of_the_bonded_atoms_when_clean_eV": 0.64, "largest_move_of_a_slab_atom_Å": 0.14, "wavenumbers_cm-1": "84i 18 30 43 57 68 99 116 158 181 218 273 430 473 521", "structure_Å": "Cl1 0.00 0.00 4.82; Si2 0.27 -0.54 2.83; Cl3 2.32 -0.81 2.80; Cl4 -0.54 1.31 2.03; Br5 -1.06 -2.35 2.71; Si(s) 0.59 -1.05 0.00; Nb(s) -0.99 0.95 -0.66"}}, "notes": ["SiBrCl3* is taken as it lands from the gas, with no full bond from its Si to the slab. A form with one may be much lower, and may be the one in which it lands on another face.", "In RPBE the reactant lies above the free molecule at this structure, so that method's rates here mean little."], "run_times": ["a search for a fragment's poses with the learned potential PET-MAD (92 atoms): 534 s on 16 vCPUs (Intel Xeon).", "a search for a step's saddles with the learned potential PET-MAD (92 atoms): 1,679 s on 16 vCPUs (AMD EPYC).", "rev-vdW-DF2 search for a saddle and its ends in our DFT code, with the learned potential PET-MAD choosing the steps, 2 runs (92 atoms): 463 to 835 s each on 16 vCPUs (AMD EPYC).", "rev-vdW-DF2 relaxation of a slab in our DFT code (87 atoms): 33 s on 16 vCPUs (AMD EPYC).", "rev-vdW-DF2 single point on a slab in our DFT code, with a search for lower electronic states, 3 runs (87 to 92 atoms): 26 to 355 s each on 16 vCPUs (AMD EPYC).", "r²SCAN+rVV10 single point on a slab in our DFT code, with a search for lower electronic states, 2 runs (87 to 92 atoms): 167 to 191 s each on 16 vCPUs (AMD EPYC).", "optB88-vdW single point on a slab in our DFT code, with a search for lower electronic states, 2 runs (87 to 92 atoms): 50 to 63 s each on 16 vCPUs (AMD EPYC).", "RPBE single point on a slab in our DFT code, with a search for lower electronic states, 2 runs (87 to 92 atoms): 34 to 49 s each on 16 vCPUs (AMD EPYC).", "searches for saddles and their ends with a learned potential, and not DFT (92 atoms): 15 s on one shared H100.", "rev-vdW-DF2 force constants of an adsorbate by finite differences in our DFT code (92 atoms): 419 s on 16 vCPUs (AMD EPYC)."]}